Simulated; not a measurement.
{"formula": "La9Bi5O5", "space_group": "P4/n", "property": "relaxed structure and formation energy", "method": {"name": "r²SCAN+rVV10", "program": "our DFT code"}, "notes": ["A learned potential took the relaxation's first steps, and DFT finished it. No distortion of lower symmetry was looked for, except any that an order of spins or orbitals brings, so the crystal may be unstable against one.", "The values with spin–orbit coupling rest on a further run, with no atom moved. All the others leave it out. In our tests on six compounds, our DFT code and VASP differed by 0.01 eV per atom on average in the coupling's effect on the formation energy.", "The hull is built from a list of measured and predicted phases of these elements, in the same method. Most of those were relaxed by a learned potential and then loosely by DFT, which in a few left the potential's cell as it was.", "Without spin–orbit coupling, which lowers free atoms of Tl, Pb, Bi and Po, the cohesive energy is too high.", "The states at the Fermi level are averaged over about 0.1 eV.", "A label such as La1 counts that element's sites, in the structure's order.", "The formation energy is relative to double hcp La, rhombohedral Bi and O₂ molecules.", "Our list of phases has no other structure of this formula, so none was compared."], "structure": {"origin_choice": 2, "cell": {"a": 10.518, "c": 9.427}, "sites": [["La", "2c", 0.25, 0.25, 0.1724], ["La", "8g", 0.0227, 0.169, 0.5021], ["La", "8g", 0.0461, 0.646, 0.1591], ["Bi", "2c", 0.25, 0.25, 0.808], ["Bi", "8g", 0.0534, 0.6529, 0.7981], ["O", "2c", 0.25, 0.25, 0.4273], ["O", "8g", 0.0248, 0.6285, 0.411]], "relaxed_in": "r²SCAN+rVV10", "before_relaxation": {"source": "a guess, made by putting other elements into another crystal's structure, and relaxing or resizing it with learned potentials", "space_group": "P4/n", "origin_choice": 2, "cell": {"a": 10.577, "c": 9.419}, "sites": [["La", "2c", 0.25, 0.25, 0.1761], ["La", "8g", 0.0237, 0.1685, 0.5027], ["La", "8g", 0.0479, 0.6468, 0.1615], ["Bi", "2c", 0.25, 0.25, 0.8088], ["Bi", "8g", 0.0519, 0.6516, 0.7987], ["O", "2c", 0.25, 0.25, 0.4272], ["O", "8g", 0.0253, 0.6291, 0.4104]]}}, "values": {"formation_energy_eV_per_atom": -2.38, "energy_above_hull_meV_per_atom": 0, "cohesive_energy_eV_per_atom": 5.8, "band_gap_eV": 0.0, "states_at_fermi_level_per_eV_per_atom": 0.35, "unenhanced_sommerfeld_coefficient_mJ_per_K2_per_mol_of_atoms": 0.82, "density_g_per_cm3": 7.56, "volume_Å3_per_atom": 27.45, "magnetic_order": "none", "formation_energy_with_spin_orbit_eV_per_atom": -2.37, "band_gap_with_spin_orbit_eV": 0.0, "states_at_fermi_level_with_spin_orbit_per_eV_per_atom": 0.35, "dimensions_of_bonding": 3, "is_polar": false, "nearest_neighbours_Å": {"La–O": 2.34, "La–Bi": 3.32}, "neighbours": {"La1": "1 O at 2.40 Å, 5 Bi (4 at 3.36 and 1 at 3.44 Å) and 4 La at 4.01 Å", "La2": "4 O at 2.34 to 2.63 Å, 4 Bi at 3.49 to 3.92 Å and 9 La at 3.59 to 4.23 Å", "La3": "1 O at 2.39 Å, 5 Bi at 3.32 to 3.41 Å and 2 La at 3.81 and 3.91 Å", "Bi1": "5 La (4 at 3.32 and 1 at 3.44 Å) [4 more La at 3.84 Å]", "Bi2": "7 La at 3.34 to 3.56 Å [1 more La at 3.92 Å]", "O1": "5 La (1 at 2.40 and 4 at 2.63 Å) [OLa₅ square pyramid]", "O2": "4 La at 2.34 to 2.46 Å"}, "lowest_mixture_of_other_formulas": [{"formula": "La3BiO3", "space_group": "C2/m", "share_of_atoms": 0.614, "formation_energy_eV_per_atom": -3.063, "structure_is_by_analogy": true}, {"formula": "LaBi", "space_group": "Fm-3m", "share_of_atoms": 0.281, "formation_energy_eV_per_atom": -1.305, "structure_is_from": "the Materials Project"}, {"formula": "La2Bi", "space_group": "I4/mmm", "share_of_atoms": 0.105, "formation_energy_eV_per_atom": -0.93, "structure_is_from": "the Materials Project"}], "energy_above_that_mixture_meV_per_atom": -36}, "notes_on_the_results": {"notes": ["Through its 1 O, La1 shares corners with 4 La (La–O–La 106°). Through its 4 O, La2 shares edges with 3 La, and corners with 7 La (La–O–La 106 to 149°). Through its 1 O, La3 shares corners with 3 La (La–O–La 107 to 116°). That count leaves out Bi.", "The relaxed crystal is itself among the listed phases, one built by analogy with a form of La₉Sb₅O₅.", "No lower state came from starting with parallel spins."], "on_the_method": {"known_error": "On compounds with a large volume per atom in our tests, it missed measured formation enthalpies by 0.06 eV per atom and volumes by 1.7% on average. Its competing phases and elements may have used any of our builds. Put on one zero, their energies agreed within 0.13 meV per atom in nine of ten, but about one magnetic run in fifty ended in another state."}}, "run_times": {"relaxation_and_ground_state": ["The learned potential PET-MAD, first guess at the structure, which DFT may not use (38 atoms): 13 s on 4 vCPUs (Intel Xeon).", "Our DFT code, r²SCAN+rVV10 single point, 5 runs (38 atoms): from 24 s (3×3×3 k-mesh, spin-polarised) to 38 s (96 k-points) on 16 vCPUs (AMD EPYC), summing to 2.4 min.", "Our DFT code, r²SCAN+rVV10 relaxation (38 atoms, 36 k-points, 5 steps): 33 s on 16 vCPUs (AMD EPYC).", "Our DFT code, r²SCAN+rVV10 single point with band energies (38 atoms, 54 k-points, bands at 53 k-points): 73 s on 16 vCPUs (AMD EPYC).", "Our DFT code, r²SCAN+rVV10 single point with density of states (38 atoms, 3×3×3 k-mesh, 6×6×6 k-mesh for the density of states): 34 s on 16 vCPUs (AMD EPYC).", "Our DFT code, r²SCAN+rVV10+SOC single point with density of states (38 atoms, 3×3×3 k-mesh, 6×6×6 k-mesh for the density of states): 3.2 min on 16 vCPUs (AMD EPYC).", "Together these used 2.1 vCPU-hours."]}}